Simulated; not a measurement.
{"formula": "Sc4AlGe7", "space_group": "I-4m2", "property": "optical response and colour of a metal", "method": {"name": "r²SCAN", "program": "dft", "known_error": "In our tests on 21 metals, its reflectance near 633 nm missed the measured one by 4 percentage points in the median, but by 19 to 28 in copper, TiN and AuAl₂, and in an earlier test by 38 in VN."}, "notes": ["The spectrum is that of independent particles, without local fields or spin–orbit coupling. The free electrons' damping isn't calculated, but taken as 0.1 eV. The transitions between bands are smeared by 0.1 eV, and their lifetimes, which would smooth peaks and dips, are left out.", "A reflectance is a flat surface's at normal incidence, and the colour is that of its mirror reflection in daylight. They and ε are means over polarisations. The film is free-standing and has that mean ε, and the sunlight is AM1.5G. The sphere is far smaller than the wavelength, and a value for a range is a mean over photon energy.", "The lowest plasmon is taken as the first energy at which ε₁ rises through zero with an ε₂ under 2, or under 5 if that zero is sharp. The strongest peak of energy loss can lie far higher. Over 8 eV ε₁ often grazes zero, so the plasmon can be many eV wide, and another zero could have counted. Its energy hasn't been tested against measurement."], "structure": {"cell": {"a": 3.838, "c": 29.854}, "sites": [["Sc", "4e", 0, 0, 0.1761], ["Sc", "4f", 0, 0.5, 0.0756], ["Al", "2a", 0, 0, 0], ["Ge", "2b", 0, 0, 0.5], ["Ge", "2c", 0, 0.5, 0.25], ["Ge", "2d", 0, 0.5, 0.75], ["Ge", "4e", 0, 0, 0.3497], ["Ge", "4f", 0, 0.5, 0.592]], "relaxed_in": "r²SCAN", "starting_structure": "a calculated one, made by putting other elements into a structure from the Materials Project or the Crystallography Open Database and relaxing it with the learned potential PET-OMat"}, "values": {"unscreened_plasma_energy_of_free_electrons_eV": 4.16, "least_unscreened_plasma_energy_over_polarisations_eV": 2.07, "polarisation_of_plasmon_and_onset": "across c", "lowest_plasmon_eV": 16.61, "interband_onset_eV": null, "reflectance_percent": {"450 nm": 52, "550 nm": 55, "633 nm": 57, "650 nm": 58}, "permittivity_at_633_nm": {"ε1": -2.1, "ε2": 21}, "interband_ε2": {"0.5 eV": 106, "0.75 eV": 65, "1 eV": 39, "1.25 eV": 26, "1.5 eV": 23, "2 eV": 20, "3 eV": 16, "5 eV": 9.7}, "plasmonic_quality_−ε1/ε2_at_633_nm": 0.1, "colour_CIELAB": {"L*": 79, "a*": -1, "b*": 3, "C*": 3}, "sunlight_absorbed_by_an_opaque_piece_percent": 38, "daylight_through_a_10_nm_film_percent": 21, "width_of_hyperbolic_range_eV": 0.0, "absorption_of_a_small_sphere_in_water_um2_per_um3": {"400 to 700 nm": 14, "700 to 1350 nm": 5.1}, "mean_interband_ε2_from_800_to_2500_nm": 47}, "ground_state": {"method": "r²SCAN", "program": "dft", "energy_above_hull_meV_per_atom": 45, "magnetic_order": "none"}, "notes_on_the_results": {"notes": ["The free electrons' plasma energy is 4.16 eV (4.9 across c and 2.1 along c). The plasmon is given for light polarised across c, where the crystal conducts best. That polarisation's ε₁ first rises through zero at 2.63 eV, but with an ε₂ of 16 that is too damped to count as a plasmon. The lowest zero that is sharp, or has little loss, is the plasmon at 16.61 eV.", "For light polarised across c, the ε₂ of the transitions between bands is already over 1 at 0.3 eV, the lowest energy that is looked at, so no onset is given. A clear window, in which it stays under 1 just above the plasmon, is looked for only where the plasmon lies under 5 eV.", "At 633 nm, by axis, ε is −3.9 + 18i across c and 1.4 + 25i along c.", "The absorption of a small sphere of it in water has no strong, clear peak between 0.5 and 5 eV, but rises to 55 μm² per μm³ by 5 eV. The sphere's plasmon needs ε₁ near −3.5 and a small ε₂.", "From 1.53 eV to 2.16 eV, ε₁ is negative for one polarisation and positive for another, and that is the widest of several such stretches. But to count as hyperbolic it has to be larger in size than ε₂ in both, and no such range is 0.05 eV wide. Within that stretch it comes nearest at 1.68 eV, where ε is −5.7 + 22i across c and 4.1 + 25i along c."]}, "run_times": {"this_property": ["r²SCAN single point with independent-particle optics (12 atoms, 256 k-points, 128-point k-mesh for the optics, 160 bands, k·p interpolation between the k-points): 1.9 min on 4 vCPUs (AMD EPYC)."]}}